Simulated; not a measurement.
{"formula": "ZnCrSF5", "space_group": "P1", "property": "surface energy and band edges", "of": {"face": "(0 0 1)", "terminations": ["2 F, with Cr at 0.56 Å beneath it as cut", "2 F, with F at 0.72 Å beneath it as cut"]}, "method": {"name": "r²SCAN+U (U = 1 eV on Cr) on a slab", "program": "dft"}, "notes": ["The cut breaks 2.4 Cr–F (1.90 Å) and 2.4 Zn–F (2.00 Å) bonds per nm², for the two new faces together.", "The slab's two sides differ, so its energy and stress are their means, and any pair of numbers is in the order of the terminations.", "With a U, the d or f electrons at a face may have several states, and no other was sought.", "The slab is bare and stoichiometric. A learned potential (PET-OMat) chose its cut.", "The remaining notes are on the crystal's structure and ground state.", "In our tests on five chlorides and bromides, the gap in r²SCAN with a U was up to 1.5 eV too narrow. We have tested no fluoride, whose gap may be several eV too narrow.", "r²SCAN+U can choose the wrong magnetic order, or give one to a crystal that really has none."], "caution": "Some of these results are doubtful; see the notes after them.", "values": {"mean_surface_energy_J_per_m2": null, "ionisation_energy_eV": null, "electron_affinity_eV": null}, "structure": {"cell": {"a": 6.148, "b": 6.894, "c": 7.156, "alpha": 62.41, "beta": 79.26, "gamma": 95.75}, "sites": [["Zn", "1a", 0, 0, 0], ["Zn", "1a", 0.4246, 0.3697, 0.3742], ["Cr", "1a", 0.9195, 0.4895, -0.0137], ["Cr", "1a", 0.9191, 0.4747, 0.4943], ["S", "1a", 0.2342, 0.0715, 0.3584], ["S", "1a", 0.3343, 0.177, 0.0483], ["F", "1a", 0.2426, 0.5816, 0.3863], ["F", "1a", 0.2197, 0.4447, 0.8927], ["F", "1a", 0.6333, 0.5423, 0.0818], ["F", "1a", 0.5989, 0.3447, 0.5787], ["F", "1a", 0.8579, 0.7472, 0.2931], ["F", "1a", 0.8826, 0.5793, 0.7012], ["F", "1a", 0.8085, 0.1845, 0.0739], ["F", "1a", 1.063, 0.7872, -0.1019], ["F", "1a", 0.9484, 0.3821, 0.2781], ["F", "1a", 0.9916, 0.2019, 0.692]], "relaxed_in": "r²SCAN+U (U = 1 eV on Cr)", "starting_structure": "a calculated one from the Alexandria database", "slab": {"atoms": 48, "thickness_A": 18.3, "surface_cell": {"a": 6.15, "b": 6.89, "gamma": 95.8}}}, "ground_state": {"method": "r²SCAN+U", "program": "dft", "energy_above_hull_meV_per_atom": 175, "magnetic_order": "ferrimagnetic"}, "notes_on_the_results": {"notes": ["As cut, the slab has an electric field inside, from a polar cut or from charge that passes between its sides, and it wasn't relaxed. Another termination of this face needn't have one. Such a field tilts a slab's levels, and makes its energy depend on its thickness. So its figures are unreliable, and none is given as a value.", "The remaining notes are on the crystal's structure and ground state.", "The crystal's relaxation moved far from the starting structure.", "Its opposed Cr moments are equal, as in an antiferromagnet, and it counts as ferrimagnetic only because no symmetry relates their sites."], "on_the_method": {"known_error": "None applies, since it gives no value."}}, "run_times": {"this_property": ["The learned potential PET-OMat, first guess at the structure, which DFT may not use (16 atoms): 15 s on 4 vCPUs (AMD EPYC).", "The learned potential PET-OMat, screening and relaxations of candidate slabs, 6 runs (at most 96 atoms): from 1.9 min (1 face) to 8.4 min (13 faces) on 16 vCPUs, summing to 21 min.", "r²SCAN+U single point, 41 runs (spin-polarised): from 13 s (16 atoms, 45 k-points) to 30 min (96 atoms, 36 k-points, cell with vacuum) on 16 vCPUs (AMD EPYC), summing to 3.5 h.", "r²SCAN+U single point (160 atoms, 35 k-points, spin-polarised, cell with vacuum): 27 min on 32 vCPUs (AMD EPYC).", "r²SCAN+U relaxation in a fixed cell, 3 runs (spin-polarised, cell with vacuum): from 1.7 min (48 atoms, 6 k-points, 7 steps) to 10 min (80 atoms, 30 k-points, 6 steps) on 16 vCPUs (AMD EPYC), summing to 15 min.", "r²SCAN+U single point with band energies, 2 runs (spin-polarised): 11 s (16 atoms, 36 k-points, bands at 1 k-point) and 16 min (80 atoms, 56 k-points, bands at 20 k-points, cell with vacuum) on 16 vCPUs (AMD EPYC).", "HSE06 single point with band energies (16 atoms, 36 k-points, bands at 4 k-points, spin-polarised): 56 s on 16 vCPUs (AMD EPYC).", "HSE06 single point (48 atoms, 9 k-points, spin-polarised, cell with vacuum): 7.1 min on 16 vCPUs (AMD EPYC).", "Together these used 86 vCPU-hours.", "These runs were for 12 cuts of its faces together."]}}